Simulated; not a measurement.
{"formula": "La5PtAg2", "space_group": "Pbam", "property": "plasma frequency and Fermi velocity", "method": {"name": "r²SCAN", "program": "The DFT code and BoltzTraP2 26.3.1", "known_error": "In our tests on 28 metals, its plasma frequencies missed the measured ones by 13% in the median and were mostly too high, most of all in the magnets Fe and FeSn, at 1.7 and 2.6 times the measured."}, "notes": ["BoltzTraP2 interpolated the bands from 1365 irreducible k-points. The sums over the Fermi surface are at 300 K, without spin–orbit coupling. The plasma frequency is Drude's, unscreened. All electrons are taken to have one mean free path λ, which isn't calculated. Correlations that make electrons heavier are left out."], "values": {"plasma_frequency_eV": 2.11, "rms_fermi_velocity_1e5_m_per_s": 2.11, "resistivity_times_mean_free_path_1e-16_ohm_m2": 25.2, "lowest_plasma_frequency_eV": 1.51, "highest_plasma_frequency_eV": 2.5, "resistivity_times_mean_free_path_along_best_axis_1e-16_ohm_m2": 18.2, "resistivity_times_mean_free_path_along_worst_axis_1e-16_ohm_m2": 44.5}, "structure": {"cell": {"a": 7.375, "b": 12.555, "c": 5.188}, "sites": [["La", "2a", 0, 0, 0], ["La", "4g", 0.1595, 0.2965, 0], ["La", "4h", 0.1759, 0.5895, 0.5], ["Pt", "2c", 0, 0.5, 0], ["Ag", "4h", 0.0855, 0.845, 0.5]], "relaxed_in": "r²SCAN", "starting_structure": "a calculated one from the Alexandria database"}, "ground_state": {"method": "r²SCAN", "program": "dft", "energy_above_hull_meV_per_atom": 48, "magnetic_order": "none"}, "notes_on_the_results": {"notes": ["The plasma frequency is 2.50 eV along c, 2.19 along b and 1.51 along a, with a root mean square of 2.11. On their own k-mesh, these sums have 1.14 states per eV and atom at the Fermi level.", "The resistivity times λ is 18.2 × 10⁻¹⁶ Ω m² along c, 24.0 along b and 44.5 along a, with a harmonic mean of 25.2."]}, "run_times": {"this_property": ["r²SCAN single point with band energies, 10 runs (16 atoms, 108 k-points): from 31 s (bands at 210 k-points) to 3.0 min (bands at 683 k-points) on 16 vCPUs, summing to 15 min.", "BoltzTraP2, band interpolation and Boltzmann transport, 5 runs (16 atoms): from 2 s (14 bands, 36 irreducible k-points) to 11 s (15 bands, 1,365 irreducible k-points) on 4 vCPUs, summing to 22 s.", "Together these used 4.0 vCPU-hours."]}}